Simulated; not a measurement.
{"formula": "Ni3Pd2Se8", "space_group": "C2/m", "property": "electric field gradients and quadrupole couplings", "method": {"name": "r²SCAN", "program": "our DFT code", "known_error": "In our tests on 74 crystals, 83 quadrupole couplings of various elements lay typically 10% from the measured ones, and within 25% four times in five, though small ones can be far off."}, "notes": ["The gradients are for atoms at rest. Vzz is the tensor's principal value of largest size. A coupling is the size of eQVzz/h, for the isotope's tabulated quadrupole moment Q (Stone, IAEA, INDC(NDS)-0833, 2021). A site's number counts its element's sites in the structure's order."], "caution": "Some of these results are doubtful; see the notes after them.", "values": {"sites": {"Ni1": {"Vzz_1e21_V_per_m2": -2.21, "asymmetry": 0.19, "Vzz_axis": "towards a neighbouring Se", "isotope": "61Ni", "quadrupole_coupling_size_MHz": 8.66, "highest_NQR_line_MHz": 4.36}, "Ni2": {"Vzz_1e21_V_per_m2": -1.22, "asymmetry": 0.02, "Vzz_axis": "at 50° to its shortest bond (to Se)", "isotope": "61Ni", "quadrupole_coupling_size_MHz": 4.77, "highest_NQR_line_MHz": 2.38}, "Pd": {"Vzz_1e21_V_per_m2": null}, "Se1": {"Vzz_1e21_V_per_m2": 17.5, "asymmetry": 0.22}, "Se2": {"Vzz_1e21_V_per_m2": 12.9, "asymmetry": 0.34}, "Se3": {"Vzz_1e21_V_per_m2": -11.9, "asymmetry": 0.77}}}, "structure": {"cell": {"a": 10.741, "b": 7.208, "c": 6.464, "beta": 98.38}, "sites": [["Ni", "2a", 0, 0, 0], ["Ni", "4h", 0, 0.2473, 0.5], ["Pd", "4i", 0.2846, 0, 0.9425], ["Se", "4i", 0.1161, 0, 0.3617], ["Se", "4i", 0.376, 0, 0.5955], ["Se", "8j", 0.1148, 0.2347, 0.8471]], "relaxed_in": "r²SCAN", "starting_structure": "a calculated one from the Alexandria database"}, "ground_state": {"method": "r²SCAN", "program": "our DFT code", "energy_above_hull_meV_per_atom": 68, "magnetic_order": "none"}, "notes_on_the_results": {"notes": ["In 10²¹ V/m², Vzz comes out as −3.2 (asymmetry 0.17) at Pd. That isn't given as a value, since it's what is left of large parts that cancel, on which our codes have disagreed.", "By Löwdin's projections, Ni1's d orbitals hold 8.73 electrons, and dxy + dx²−y² − (dxz + dyz)/2 − dz² is −0.12, with z along the axis of Vzz; Ni2's d orbitals hold 8.70 electrons, and dxy + dx²−y² − (dxz + dyz)/2 − dz² is −0.04, with z along the axis of Vzz. These counts move charge from anions to cations, so they compare only between sites with like neighbours, and to about 0.03 electron. A positive imbalance makes Vzz more positive, but uneven p orbitals, which aren't counted, often outweigh it.", "The gradient at Ni1 and Ni2 is less sure than the known error says. In our repeats of gradients over 0.3 × 10²¹ V/m² that passed our other checks, our DFT code's and VASP's sizes differed by over a quarter at 17 of 48 sites of Ni and 12 of 44 of Ir, against 4% of all others.", "At Se1, Se2 and Se3, a coarser mesh of k-points may change the gradient by up to a quarter, or by 0.04 × 10²¹ V/m² where it is small."]}, "run_times": {"this_property": ["Our DFT code, r²SCAN single point with electric field gradients, 2 runs (13 atoms): 24 s (384 k-points) and 57 s (800 k-points) on 16 vCPUs (Intel Xeon).", "Our DFT code, r²SCAN single point (13 atoms, 384 k-points): 43 s on 16 vCPUs (Intel Xeon).", "Together these used 33 vCPU-minutes."]}}